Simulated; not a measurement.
{"formula": "Ni3PdO", "space_group": "Pm-3m", "property": "magnetocrystalline anisotropy and orbital moments", "method": {"name": "r²SCAN with spin–orbit coupling, by second variation with a local stand-in for r²SCAN's exchange–correlation kernel in the spins' response", "program": "dft", "known_error": "We haven't tested its orbital moments against measurements."}, "notes": ["These values belong to the calculated collinear order, which may well not be the real one, and another order would have others.", "Orbital moments are means over a site's atoms, within atomic spheres, in second variation, and positive where parallel to the atom's spin.", "The finest k-mesh has 686 points, with 44 empty bands and a smearing of 0.1 eV.", "The remaining notes are on the crystal's structure and ground state.", "r²SCAN can give a metal moments that are too large, or that the real one lacks, and can choose the wrong order."], "caution": "The crystal's structure or ground state is in some doubt; see the notes after the results.", "structure": {"cell": {"a": 3.813}, "sites": [["Ni", "3c", 0, 0.5, 0.5], ["Pd", "1a", 0, 0, 0], ["O", "1b", 0.5, 0.5, 0.5]], "relaxed_in": "r²SCAN", "starting_structure": "a calculated one from the Alexandria database"}, "values": {"anisotropy_constant_MJ_per_m3": null, "spin_magnetisation_T": 0.41, "orbital_moments_μB": {"spins along a": {"Ni": 0.045, "Pd": 0.028}}}, "ground_state": {"method": "r²SCAN", "program": "dft", "energy_above_hull_meV_per_atom": 259, "magnetic_order": "ferromagnetic", "kind_of_order_is_decided_in_this_method": false}, "notes_on_the_results": {"notes": ["Spin–orbit coupling is added to the collinear state by second variation. In r²SCAN the spin moments within atomic spheres are Ni 0.62, Pd 0.28 μB.", "The crystal and its order are cubic, so to second order in the coupling no direction is favoured. The fourth-order constant that is left isn't calculated. In a metal it is usually some hundredths of a MJ/m³, but can be much more where an atom has a large orbital moment.", "The remaining notes are on the crystal's structure and ground state.", "The magnetic order is undecided, since the lowest states are too close to rank with confidence."]}, "run_times": {"this_property": ["r²SCAN single point with force-theorem magnetic anisotropy (5 atoms, 686 k-points, spin-polarised): 46 s on 4 vCPUs (Intel Xeon)."]}}